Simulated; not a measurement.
{"formula": "Zn5Ga", "space_group": "P4/mmm", "property": "Bader charges", "method": {"name": "r²SCAN, with Bader's analysis of the density", "program": "our DFT code", "known_error": "In our tests on over 100 crystals, our DFT code's and VASP's mean charges of an element differed by 0.01 e in the median, and by about 0.3 e at most, in perchlorates, where our DFT code's match a calculation with all the electrons."}, "notes": ["Sites are numbered by element in the order of the structure's list, and are given only where an element's atoms differ by 0.05 e or more.", "A Bader charge is not an oxidation state: in a salt it's usually smaller, and in an alloy it also counts how the atoms share the space.", "Our own script averages the atoms' charges, and gives any maximum of the density on a bond between two like atoms of a non-metal or metalloid to those atoms.", "Electrons between the atoms, as in an electride, count as an atom's unless the density has a maximum there."], "values": {"mean_charges_e": {"Zn": 0.01, "Ga": -0.06}, "charges_of_unlike_sites_e": {"Zn1": -0.01, "Zn2": 0.04, "Zn3": -0.01}, "mean_basin_volumes_Å3": {"Zn": 14.4, "Ga": 16.9}}, "structure": {"cell": {"a": 2.762, "c": 11.675}, "sites": [["Zn", "1a", 0, 0, 0], ["Zn", "2g", 0, 0, 0.3202], ["Zn", "2h", 0.5, 0.5, 0.1596], ["Ga", "1d", 0.5, 0.5, 0.5]], "relaxed_in": "r²SCAN", "starting_structure": "a calculated one from the Alexandria database"}, "ground_state": {"method": "r²SCAN", "program": "our DFT code", "energy_above_hull_meV_per_atom": 51, "magnetic_order": "none"}, "run_times": {"this_property": ["Our DFT code, r²SCAN single point with Bader charges (6 atoms, 972 k-points): 17 s on 4 vCPUs (AMD EPYC)."]}}